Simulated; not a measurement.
{"formula": "Ni2Si", "space_group": "Pnma", "property": "relaxed structure and ground state", "method": {"name": "rVV10", "program": "VASP 6.6.1", "in_general": "The crystal is relaxed with density functional theory in VASP, a plane-wave PAW code, using rVV10, a nonlocal van der Waals functional, with spin. DFT starts from a learned potential's guess (PET-MAD or PET-OMat) where that lies near the starting structure, and from the starting structure too where the guess goes far. A few collinear magnetic orders are tried wherever a moment survives, and the relaxation keeps the starting symmetry unless such an order lowers it. All this is at 0 K, for perfectly ordered crystals, without zero-point energy, spin–orbit coupling or a Hubbard U. VASP gives the energies, forces and stresses, and our own optimiser moves the atoms and the cell, with the stress corrected for the finite cutoff."}, "values": {"volume_Å3_per_atom": 11.19, "density_g_per_cm3": 7.19, "formation_energy_eV_per_atom": -0.458, "band_gap_eV": 0.0, "magnetic_order": "none"}, "structure": {"cell": {"a": 5.039, "b": 3.75, "c": 7.106}, "sites": [["Ni", "4c", 0.0409, 0.25, 0.2042], ["Ni", "4c", 0.1697, 0.25, 0.5604], ["Si", "4c", 0.2128, 0.25, 0.8856]], "relaxed_in": "rVV10", "starting_structure": "a measured one from the Crystallography Open Database", "before_relaxation": {"space_group": "Pnma", "cell": {"a": 4.99, "b": 3.72, "c": 7.06}, "sites": [["Ni", "4c", 0.042, 0.25, 0.203], ["Ni", "4c", 0.175, 0.25, 0.563], ["Si", "4c", 0.237, 0.25, 0.886]]}}, "measured": ["Measured at an unlisted temperature: a = 4.990 Å, b = 3.720 Å and c = 7.060 Å (Toman, Acta Crystallographica 5, 329, 1952; COD 2310985). The relaxed volume is 2.5% larger. In the measured cell, the relaxed fractional coordinates put every atom within 0.13 Å of its measured place."], "notes_on_the_results": {"notes": ["Relaxed Ni₂Si: space group Pnma, 12 atoms in the primitive cell, 11.19 Å³ per atom, 7.19 g/cm³", "Neighbours: Ni1 has 5 Si (2 at 2.36, 1 at 2.42 and 2 at 2.59 Å) and 8 Ni at 2.59 to 2.73 Å. Ni2 has 5 Si (1 at 2.32, 3 at 2.33 and 1 at 2.76 Å) and 8 Ni at 2.59 to 2.73 Å. Si has 10 Ni at 2.32 to 2.76 Å. The shortest Si–Si distance is 3.17 Å.", "Formation energy: −0.458 eV per atom, from ferromagnetic fcc Ni (space group Fm-3m) and Si (space group Fd-3m).", "Magnetism: no moments. No lower state came from starting with parallel spins.", "Band gap (rVV10): none, so it is a metal. The density of states at the Fermi level, averaged over about 0.1 eV, is 0.51 per eV per atom."]}, "run_times": {"this_calculation": ["VASP, rVV10 single point, 5 runs (12 atoms): from 71 s (36 k-points, spin-polarised, light settings) to 4.8 min (336 k-points) on 16 vCPUs (AMD EPYC), summing to 14 min.", "The learned potential PET-OMat, finite-difference Hessian to precondition DFT's relaxation, 2 runs (12 atoms): 11 to 13 s each on 4 vCPUs (AMD EPYC).", "VASP, rVV10 relaxation, 2 runs (12 atoms, 3 steps): 4.8 min (144 k-points) and 9.5 min (336 k-points) on 16 vCPUs.", "VASP, rVV10 single point with band energies (12 atoms, 336 k-points, bands at 170 k-points): 6.7 min on 16 vCPUs (Intel Xeon).", "Together these used 9.2 vCPU-hours."]}}